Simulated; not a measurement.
{"formula": "FrMnInF6", "space_group": "Imma", "property": "band gap", "method": {"name": "HSE06, without phonons or spin–orbit coupling, but for the values that name the coupling", "program": "dft", "known_error": "We have no test on such magnets, and in our tests on 44 magnetic insulators of 3d metals HSE06 missed the measured gap by 0.7 eV on average."}, "notes": ["HSE06's band edges were sought on its k-mesh, at points where the ground state's bands lie at or near their edges, and where its own levels pointed to a narrower gap. So a place that symmetry doesn't fix is usually taken from those bands, and is only rough.", "Excitations within a partly filled d shell can absorb light far below this gap.", "That is with the moments along c, and is only an estimate, since a magnet's band edges may be other states in the two methods.", "Coordinates of k are in the reciprocal axes of the conventional cell.", "The remaining notes are on the crystal's structure and ground state.", "Nearly all the compounds of Fr from which the hull is built are copies of like elements' compounds, so a missing competing phase is likelier than usual.", "r²SCAN+U can choose the wrong magnetic order, or give one to a crystal that really has none."], "values": {"band_gap_eV": 3.41, "gap_type": "indirect", "valence_top_at": "near k = (0.5, 0.25, 0.5)", "conduction_bottom_at": "Γ", "least_direct_gap_eV": 3.46, "least_direct_gap_at": "Γ", "band_gap_with_spin_orbit_eV": 3.41, "sizes_of_the_largest_moments_within_atomic_spheres_μB": {"Mn": 4.21}}, "structure": {"cell": {"a": 7.654, "b": 7.866, "c": 11.031}, "sites": [["Fr", "4e", 0, 0.25, 0.6048], ["Mn", "4c", 0.25, 0.25, 0.25], ["In", "4a", 0, 0, 0], ["F", "4e", 0, 0.25, 0.3186], ["F", "4e", 0, 0.25, 0.9303], ["F", "16j", 0.1963, 0.0539, 0.1216]], "relaxed_in": "r²SCAN+U (U = 1.7 eV on Mn)", "starting_structure": "a guess, made by putting other elements into another crystal's structure, with its cell estimated from like compounds, by learned potentials and a fit to DFT's volumes"}, "ground_state": {"method": "r²SCAN+U", "program": "dft", "energy_above_hull_meV_per_atom": 0, "band_gap_eV": 2.38, "band_gap_with_spin_orbit_eV": 2.38, "magnetic_order": "antiferromagnetic"}, "notes_on_the_results": {"notes": ["Spin–orbit coupling doesn't change the gap in r²SCAN+U on this structure, and so is taken not to change HSE06's."]}, "run_times": {"this_property": ["HSE06 single point with band energies (18 atoms, 3×3×3 k-mesh, bands at 6 k-points, spin-polarised): 31 s on 32 vCPUs (Intel Xeon)."]}}